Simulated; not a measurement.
{"formula": "LaY3Co8", "space_group": "R3m", "property": "orbital make-up of the electronic states", "method": {"name": "r²SCAN, with Löwdin's projections of the states", "program": "our DFT code", "known_error": "In our tests on 61 crystals, our DFT code and VASP agreed within 0.05 eV on a centre and 1 point on a share nine times in ten, but another choice of orbitals often changes a share by 10 to 60% of itself, and typically moves a centre by 0.1 eV, or by 0.3 for an early metal's d and 0.7 for a metal's p."}, "notes": ["Our DFT code projects the states on free atoms' orbitals, made orthogonal by Löwdin's method, and our own script averages over energy, so counts and shares are approximate.", "A shell's centre is the mean energy of the middle 80% of its filled states, over all its element's atoms, and its marks are the means around their 10% and 90% points. Its count includes its share of the bonds, so a formally empty shell has one too.", "Energies are from the Fermi level, and states are counted down to −12 eV, or −17 for La 5d and Y 4d. A shell may have gaps between its marks, so its centre is a mean and needn't be a level. Weight in a distant band can pull a mark far out, and the centre too.", "Densities of states are of both spins, and are converged to about 5%, except beside narrow peaks and in dips. Those at the Fermi level are averaged over about 0.1 eV, so beside a steep edge they take in its tail.", "The rest of the states lies in shells that aren't named, such as most elements' outer s, or in no orbital, as between the atoms. Most metals' empty p shells aren't projected on, so their neighbours' counts and shares take in part of that weight.", "The d shells of La and Y are wide enough to take in part of the neighbours' states, so their weight in the filled states and at the Fermi level can be too high.", "The f shell of La is empty in the free atom, so its count is mixed in from other states, and its weight in the filled states and at the Fermi level depends much on the projection.", "The remaining notes are on the crystal's structure and ground state.", "r²SCAN puts the magnetic metals Cr, Fe and Co too low in energy beside many of their compounds, so one that has been made can seem unstable, most of all where that element is among its competing phases.", "r²SCAN can give a metal moments that are too large, or that the real one lacks, and can choose the wrong order."], "structure": {"cell": {"a": 5.18, "c": 24.415}, "sites": [["La", "3a", 0, 0, 0], ["Y", "3a", 0, 0, 0.1276], ["Y", "3a", 0, 0, 0.5037], ["Y", "3a", 0, 0, 0.6306], ["Co", "3a", 0, 0, 0.3156], ["Co", "3a", 0, 0, 0.8157], ["Co", "9b", 0.1635, 0.8365, 0.4017], ["Co", "9b", 0.1707, 0.8293, 0.896]], "relaxed_in": "r²SCAN", "starting_structure": "a calculated one from the Alexandria database"}, "values": {"filled_shells": {"La 5d": {"electrons_per_atom": 2.8, "centre_eV": -2.47, "lower_mark_eV": -4.5, "upper_mark_eV": -0.7}, "La 4f": {"electrons_per_atom": 0.3, "centre_eV": -1.64, "lower_mark_eV": -3.2, "upper_mark_eV": -0.4}, "Y 4d": {"electrons_per_atom": 2.3, "centre_eV": -2.45, "lower_mark_eV": -4.6, "upper_mark_eV": -0.7}, "Co 3d": {"electrons_per_atom": 7.8, "centre_eV": -2.17, "lower_mark_eV": -3.7, "upper_mark_eV": -0.7}}, "states_at_the_fermi_level_per_eV_per_atom": 0.61, "mean_states_per_eV_per_atom_in_ranges_from_the_fermi_level": {"−1.5 to 0 eV": 1.18, "−0.3 to 0 eV": 0.81, "0 to 0.3 eV": 0.56, "0 to 1.5 eV": 0.94}, "shares_at_the_fermi_level_percent": {"Co 3d": 73, "Y 4d": 10, "La 5d": 3, "La 4f": 1, "the rest": 12}, "states_at_the_fermi_level_per_eV_per_atom_of_its_element": {"La 5d": 0.25, "La 4f": 0.071, "Y 4d": 0.25, "Co 3d": 0.66}}, "ground_state": {"method": "r²SCAN", "program": "our DFT code", "energy_above_hull_meV_per_atom": 97, "magnetic_order": "ferromagnetic"}, "notes_on_the_results": {"notes": ["Within 1.5 eV of the Fermi level the density of states, per eV and atom and averaged over about 0.1 eV, is highest (1.79) at the lower end of that range. Within 1.5 eV of the Fermi level it is lowest (0.52) at +0.15 eV."]}, "run_times": {"this_property": ["Our DFT code, r²SCAN single point with density of states (12 atoms, 8×8×8 k-mesh, 15×15×15 k-mesh for the density of states, spin-polarised): 3.3 min on 16 vCPUs (AMD EPYC)."]}}